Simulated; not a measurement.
{"step": "SiCl3F* → SiCl3* + F*", "face": "δ-Ni₂Si(100)", "about": "Part of a network of reactions for the thermal atomic layer deposition of Ni2Si on itself. The slab was cut from the crystal at rev-vdW-DF2's lattice (a = 5.016, b = 3.715, c = 7.040 Å), and is 6.9 Å thick, with its lowest 44% of atoms held and Ni outermost. In rev-vdW-DF2 it had the lowest surface energy, by only 1 to 3%, of 57 endings of 9 low-index faces that aren't polar, each in its smallest cell, at chemical potentials midway between those of the film's equilibria with its two neighbouring solids. In rev-vdW-DF2's tests of this slab with Cl, CO and an adatom, a finer k-mesh than the energies' moved an energy of adsorption by up to 0.007 eV (0.5%), a wider cell (where the site was the same) by 0.009 eV (0.7%), and more held layers by 0.07 eV (5.0%), where the percentages are of those energies' mean size. The film is taken to be this form of the crystal, though it may grow in another, or be amorphous.", "method": "Plane-wave PAW DFT in our DFT code. rev-vdW-DF2 made the structures and vibrations, from starts that learned potentials proposed, and r²SCAN+rVV10, optB88-vdW and RPBE are single points on those structures. optB88-vdW is close kin to rev-vdW-DF2, so their agreement shows little, and RPBE has no dispersion, so it binds large fragments too weakly. A star marks what is adsorbed. Each fragment is alone in its cell on a clean face, where a film that grows is crowded and rough. Energies are electronic, with no zero-point energy unless they say so. The slab is Ni48Si24, with its lowest 32 atoms held, in a cell of 1.05 nm² by 25 Å, with a dipole correction. Its k-mesh is 2×2 shifted for structures and 3×3 for energies, which are extrapolated from a Gaussian smearing of 0.2 eV. Each energy had a search for lower electronic states. rev-vdW-DF2's also tested for a magnet, and the other methods have spin only where it found one. Wavenumbers are with the slab held still, so by the reduced mass the stretch of a bond to one of its atoms is too low, by up to about half where that atom is much the lighter. Reactants and products are each at their lowest found, and apart, from runs that aren't among those timed here. For a metal complex that any cycle doses, a whole silane, H2, O2, O3 and N2O, that is only among the forms in which it lands from the gas. Free molecules and solids were relaxed in rev-vdW-DF2 too, in cells and meshes of their own, and each method has one cutoff for them and the slab. Atoms count as bonded within 1.22 times the sum of their covalent radii plus 0.1 Å, and hollows of different stacking aren't told apart.", "search": "The learned potential PET-MAD began 36 scans and 80 guesses with the bonds half made, and refined the lowest. Another learned potential climbed from 32 copies of the lowest tops. DFT tried 2 of the lowest paths, and a lower one may exist. Moves between sites and conformers are taken to be faster than the step. One calculator jumped between all these structures, which is the likely cause of any warning on its trajectory's energy.", "known_errors": ["Against 15 barriers of small molecules on Ru, Rh, Ir and NiAl, derived from measurements (three are those of functionals that match molecular beams, one of them RPBE), the mean absolute error was 0.41 eV (46% of the mean size) in rev-vdW-DF2, 0.50 (55%) in r²SCAN+rVV10, 0.35 (39%) in optB88-vdW and 0.16 (18%) in RPBE. On average rev-vdW-DF2 put the 7 from the gas 0.56 eV (77%) too low, the 5 splittings on the surface 0.29 eV (31%) too low and the 3 recombinations 0.28 eV (22%) too high. In rev-vdW-DF2, 29 differences between them of over 0.2 eV (0.87 on average) were 58% off, and 86% had the right sign. So rev-vdW-DF2 missed our pass mark (0.2 eV and 25%, with differences under 50% off and 85% right in sign). RPBE met it. Trends between faces are barely tested. No measured case had a halogen, a precursor or a large ligand, or was on Mo or a silicide.", "A random 162 steps were searched again on PET-MAD alone, about three times as hard and from another seed. In rev-vdW-DF2 its top was over 0.1 eV lower (about 14% of a typical barrier) in 24, and that much higher in 11. Only 10 of the lower ones were converged saddles that lead to the products, and those were at most 0.5 eV lower.", "As a test of the program alone, VASP made r²SCAN+rVV10 single points on the same structures for 1099 steps of smaller fragments without spin. Its barriers differed from our DFT code's by a mean 0.004 eV (0.6% of their mean size), and by at most 0.03."], "outcome": "On the lowest proposed path DFT couldn't converge this step's saddle, so the barrier is only an estimate, which may be too high or too low. The top is no stationary point: DFT relaxed it with its reacting coordinates held where PET-MAD's path was highest, and with springs on any other bond within the adsorbate that was about to part. ", "reaction_energy_eV": {"rev-vdW-DF2": -0.26, "r²SCAN+rVV10": -0.18, "optB88-vdW": -0.26, "RPBE": -0.29, "range": "0.11 eV, 44% of their mean size (0.08 eV without RPBE)", "signs": "agree"}, "in_rev-vdW-DF2": {"apart": {"SiCl3F*": "Cl to 1 Ni (×2)", "SiCl3*": "Si to 2 Ni; Cl to 1 Ni", "F*": "F to 1 Si"}, "at_the_top": {"bonds_to_the_slab_Å": {"F1–Ni(s)": [1.98], "Si2–Ni(s)": [2.19], "Cl5–Ni(s)": [2.27]}, "own_bonds_Å": {"Si2–Cl3": 2.06, "Si2–Cl4": 2.06, "Si2–Cl5": 2.26}, "bader_charge_e": -0.6, "bader_charges_e": {"F1": -0.69, "Si2": 2.13, "Cl3": -0.71, "Cl4": -0.71, "Cl5": -0.63}, "work_function_eV": {"clean": 4.95, "with_it": 5.63}, "d_band_centre_of_the_bonded_atoms_when_clean_eV": -1.34, "largest_move_of_a_slab_atom_Å": 0.33, "wavenumbers_cm-1": "182i 18 42 59 84 106 143 156 172 211 253 309 351 507 543", "structure_Å": "F1 0.00 0.00 1.44; Si2 -1.72 1.41 2.10; Cl3 -2.47 -0.12 3.26; Cl4 -0.34 2.49 3.19; Cl5 -3.47 2.83 2.24; Ni(s) -1.11 0.89 0.05; Ni(s) -3.80 3.49 0.09"}}, "notes": ["SiCl3F* is taken as it lands from the gas, with no full bond from its Si to the slab. A form with one may be much lower, and may be the one in which it lands on another face.", "In RPBE the reactant lies above the free molecule at this structure, so that method's rates here mean little."], "run_times": ["a search for a fragment's poses with the learned potential PET-MAD (77 atoms): 465 s on 16 vCPUs (Intel Xeon).", "a search for a step's saddles with the learned potential PET-MAD (77 atoms): 6,918 s on 16 vCPUs (Intel Xeon).", "rev-vdW-DF2 search for a saddle and its ends in our DFT code, with the learned potential PET-MAD choosing the steps (77 atoms): 5,786 s on 16 vCPUs (Intel Xeon).", "rev-vdW-DF2 relaxation of a slab in our DFT code (72 atoms): 23 s on 16 vCPUs (AMD EPYC).", "rev-vdW-DF2 single point on a slab in our DFT code, with a search for lower electronic states, 3 runs (72 to 77 atoms): 17 to 592 s each on 16 vCPUs (AMD EPYC).", "r²SCAN+rVV10 single point on a slab in our DFT code, with a search for lower electronic states, 2 runs (72 to 77 atoms): 100 to 137 s each on 16 vCPUs (AMD EPYC).", "optB88-vdW single point on a slab in our DFT code, with a search for lower electronic states, 2 runs (72 to 77 atoms): 37 to 53 s each on 16 vCPUs (AMD EPYC).", "RPBE single point on a slab in our DFT code, with a search for lower electronic states, 2 runs (72 to 77 atoms): 30 to 34 s each on 16 vCPUs (AMD EPYC).", "searches for saddles and their ends with a learned potential, and not DFT (77 atoms): 6 s on one shared H100.", "rev-vdW-DF2 force constants of an adsorbate by finite differences in our DFT code (77 atoms): 473 s on 16 vCPUs (AMD EPYC)."]}